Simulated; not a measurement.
{"formula": "Ne", "space_group": "Fm-3m", "property": "barrier to an atom's migration", "of": {"atom": "Ne", "mechanism": "interstitial", "path": "the easiest"}, "method": {"name": "r²SCAN+rVV10 in a supercell, on paths from nudged elastic bands in the learned potential PET-MAD", "program": "The DFT code, with UPET 0.3.1 and ASE 3.30 for the paths", "known_error": "For insulators' own interstitials we have compared only four barriers with measurements, and plain r²SCAN was 0.2 to 0.4 eV too low for F in three fluorites, and 0.06 for Ag in AgBr."}, "notes": ["The barrier is the least energy, above the lowest form of one isolated interstitial, at which the hops that were found join into an endless path. The energy to make the interstitial, its binding to other defects, and zero-point motion are left out.", "The potential's own figures, the hops' lengths and the size corrections come from structures that the learned potential PET-MAD relaxed and DFT didn't. The potential was trained on r²SCAN.", "Each energy has its own size correction, for the strain between the defect and its periodic copies, which the potential finds in a cell of 256 atoms.", "Fixed settings of the search for hops, unless a run says otherwise: BFGS relaxes the defect's forms to 0.015 eV/Å or for 150 steps, whichever comes first. Each hop is first relaxed halfway along, in up to 5 of the roomiest ways past the atoms in between. Only hops that may bear on a barrier, and a few more, get a band, by one of those ways. Another way gets one only if its middle lies below that band's top, so a lower way can be missed. A band starts with 5 to 9 images between its ends, and has springs of 1 eV/Å² and the improved tangent. FIRE moves it to 0.3 eV/Å or for 25 steps, and then, with its top image climbing and looser limits for the others, to 0.04 eV/Å or for 80 steps. A band that passes a resting place is split there. A top image that hasn't settled is then moved on its own, by BFGS. A hop is given up if its ends relax to other places, if over 0.12 eV/Å is left on its top image, or if an atom jumps over 2.2 Å between images. In a larger cell BFGS relaxes each form and saddle to 0.01 eV/Å or for 110 steps, with a saddle kept from moving along its unstable mode, or along its band if none is found. It counts as lost there if its fastest atom's distance to one of its 4 nearest neighbours changes by over 0.3 Å. Any band still running 120 minutes into the search is stopped, and so is any relaxation at 180 minutes.", "Fixed settings of the denser bands in PET-MAD: up to 12 hops that still have no saddle, and may decide the easiest path or the barrier that was asked for, get such bands from two starts, and keep the lower. Those have 7 to 35 images between their ends, whatever number the run has set, and springs of 5 eV/Å². FIRE moves them whole for up to 250 steps, and only then do their top images climb, by BFGS. They are given up 220 minutes into the search, and in this potential the search's other two limits on time are 180 minutes longer than usual.", "Fixed settings of DFT's correction of a hop: it takes up to 10 quasi-Newton steps, which start from the potential's force constants and move no atom over 0.2 Å. They end once the next is predicted to change the energy by under 0.02 eV, or 0.06 after the last that is allowed, and that change is added. A saddle whose first forces reach 0.15 eV/Å (rms) is also tested by a step off it, if any step is left.", "The remaining notes are on the crystal's structure and ground state.", "In a crystal of molecules, the gap in r²SCAN+rVV10 was typically 35 to 45% narrower than by G₀W₀ in our tests."], "caution": "Some of these results are doubtful; see the notes after them.", "values": {"barrier_eV": 0.02, "path_crosses_the_crystal": "in all three directions", "hops_calculated_in_DFT": [{"between": "form A and form B", "length_Å": 0.94, "saddle_above_the_lowest_form_eV": 0.02}], "energy_above_the_lowest_form_eV": {"form A": 0.0, "form B": 0.02}, "size_correction_in_the_barrier_eV": 0.0, "by_the_learned_potential_alone": {"barrier_eV": 0.01, "energies_along_the_limiting_hop_without_size_correction_eV": [0.0, 0.01, 0.01, 0.01, 0.01, 0.01, 0.01], "limiting_hop_bows_by_Å": 0.0}}, "structure": {"cell": {"a": 4.025}, "sites": [["Ne", "4a", 0, 0, 0]], "relaxed_in": "r²SCAN+rVV10", "starting_structure": "a measured one from the Crystallography Open Database"}, "ground_state": {"method": "r²SCAN+rVV10", "program": "dft", "energy_above_hull_meV_per_atom": 0, "magnetic_order": "none"}, "notes_on_the_results": {"notes": ["The supercell has 64 atoms and repeats every 11.4 Å, with the crystal's lattice held. The interstitial is neutral, as a noble gas's atom is.", "As the potential relaxes it, without DFT, the interstitial can rest in several forms. Form A is at (0.00, 0.00, 0.50), with 6 Ne at 2.50 Å. Form B, which is as low, is a pair of Ne atoms 2.47 Å apart, in place of one on a site of Ne.", "The limiting hop runs uphill nearly all the way, so the barrier is the interstitial's own energy at its upper end, from which it has next to no barrier against falling back. For the lowest interstitial, the limiting saddle and the other form, DFT's energy is that of a structure which the potential relaxed and DFT didn't, since DFT's forces on it were already small.", "Where the potential has the limiting hop's saddle, the Ne that moves farthest has 9 Ne at 2.47 to 2.88 Å (of the other atoms the nearest is Ne, at 3.34 Å). On the site that it leaves, its nearest Ne in the perfect crystal are 12 at 2.85 Å.", "On the potential's interstitial and saddle, r²SCAN+rVV10 found forces of 0.02 eV/Å (rms), for which the change from relaxing, under 0.02 eV, was only estimated.", "To the potential this lattice is squeezed, with a mean pressure of 0.2 GPa, which can shift its own values.", "In the supercell the potential has 0.01 eV for the saddle that limits its own easiest path, and on the same structures, with no atom moved, a second potential, PET-OMat, has 0.00 eV.", "The search follows a limited number of forms and hops, and can miss a lower path. Of 2 candidate hops, 1 was followed to a saddle. The search dropped 1 of the 2 beforehand, for lying over about 5 eV halfway or for sliding to another resting place.", "The remaining notes are on the crystal's structure and ground state.", "Its volume ends 26% smaller and its cell's a ends 10% shorter than in the measured structure from which it began. The calculation leaves out thermal and zero-point expansion."]}, "run_times": {"this_property": ["The learned potential PET-MAD, relaxations and nudged elastic bands for an interstitial's hops, then single points of the smaller cell in PET-OMat (65 atoms, at least 1 path, minima and saddles relaxed again with 257 atoms): 2.4 min on 16 vCPUs (AMD EPYC).", "The learned potential PET-MAD, finite-difference Hessian to precondition DFT's steps, 3 runs (65 atoms): 55 to 63 s each on 4 vCPUs (AMD EPYC), summing to 3.0 min.", "r²SCAN+rVV10 single point, 3 runs (65 atoms, 1 k-point): 39 to 41 s each on 4 vCPUs (Intel Xeon), summing to 2.0 min.", "Together these used 58 vCPU-minutes."]}}